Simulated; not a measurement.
{"formula": "Ba2HI2F", "space_group": "P-4m2", "property": "effective masses", "method": {"name": "r²SCAN+rVV10 without spin–orbit coupling or phonons, as the bare bands' conductivity masses, averaged over each edge's carriers at 300 K", "program": "The DFT code and BoltzTraP2 26.3.1", "known_error": "In our tests against HSE06 with spin–orbit coupling, r²SCAN's mean masses were 8% off for the electrons of 12 semiconductors and 13% off for the holes of nine, which were mostly too light."}, "notes": ["A carrier's mass is the harmonic mean over directions.", "The distance to the next band is the least at one k-point, among the states within 0.1 eV of the edge.", "Spin–orbit coupling on its heavy atoms can change the masses markedly.", "The remaining notes are on the crystal's structure and ground state.", "The gap of a halide in r²SCAN+rVV10 is typically 25 to 35% too narrow, by our tests.", "With spin–orbit coupling a gap in r²SCAN+rVV10 is usually too narrow, so it needn't be nearer the real one than the gap without."], "values": {"electron_mass_mₑ": 0.54, "electron_masses_by_direction_mₑ": {"in the ab plane": 0.42, "along c": 1.3}, "electron_density_of_states_mass_mₑ": 0.58, "effective_density_of_conduction_states_at_300_K_per_cm3": 1.1e+19, "conduction_bottom_at": "Z", "distance_to_the_next_conduction_band_eV": 0.72, "hole_mass_mₑ": 1.8, "hole_masses_by_direction_mₑ": {"in the ab plane": 2.1, "along c": 1.3}, "hole_density_of_states_mass_mₑ": 3.6, "effective_density_of_valence_states_at_300_K_per_cm3": 1.7e+20, "valence_top_at": "Z", "distance_to_the_next_valence_band_eV": 0.37}, "structure": {"cell": {"a": 4.689, "c": 7.743}, "sites": [["Ba", "2g", 0, 0.5, 0.1703], ["H", "1a", 0, 0, 0], ["I", "2g", 0, 0.5, 0.6567], ["F", "1b", 0.5, 0.5, 0]], "relaxed_in": "r²SCAN+rVV10", "starting_structure": "a calculated one from the Open Quantum Materials Database"}, "ground_state": {"method": "r²SCAN+rVV10", "program": "dft", "energy_above_hull_meV_per_atom": 0, "magnetic_order": "none"}, "run_times": {"this_property": ["r²SCAN+rVV10 single point with band energies, 2 runs (6 atoms, 75 k-points): 16 s (bands at 50 k-points) and 24 s (bands at 40 k-points) on 4 vCPUs (Intel Xeon).", "r²SCAN+rVV10 single point with band energies, 4 runs (6 atoms, 75 k-points): from 9 s (bands at 251 k-points) to 15 s (bands at 320 k-points) on 16 vCPUs (Intel Xeon), summing to 49 s.", "BoltzTraP2, band interpolation and Boltzmann transport (6 atoms, 5 bands, 483 irreducible k-points): 13 s on 4 vCPUs (AMD EPYC).", "Together these used 17 vCPU-minutes."]}}